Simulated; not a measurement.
{"material": "amorphous Ga₉Se₈₁Te₁₀", "family": "selector and phase-change alloys", "design": {"base": "Se", "second": "Ga", "second_percent": 9, "third": "Te", "third_percent": 10, "fourth": null, "fourth_percent": 0}, "nominal_atomic_percent": {"Ga": 9.0, "Se": 81.0, "Te": 10.0}, "method": "A learned potential (a NEP) made 4 melts of about 100 atoms at 1400 K. The DFT code then cooled them on r²SCAN+rVV10's own forces, from 1200 to 300 K at 14 K/ps under 0.3 GPa, at Γ, with large-core PAW datasets, a cutoff of 300 eV, a smearing of 0.15 eV, steps of 10 fs and a loose convergence of the electrons. It then relaxed the atoms and the volume at 0 K, with its usual datasets. The load was chosen to bring six trial glasses near their measured densities when a learned potential cooled them. So fast a quench leaves more disorder than a real glass has, and the composition may really crystallise or unmix. The DFT code calculated the cells in r²SCAN+rVV10 at Γ, without spin. A cell counts as relaxed if no force is over 0.15 eV/Å. A learned potential proposes how the ions follow a strain or a field, and directions in which it slides are pinned. That can leave one cell's modulus a fifth too high. The moduli are Voigt's averages, an upper bound. Neighbours are counted within 0.4 Å of the sum of their covalent radii but not across four-membered rings, and their means are over the atoms. The mean bond length averages each kind of bond's median. The formation energy is from the elements' crystals, in the same build and at the same cutoff but on their own k-meshes, with no correction. The electrons' responses are plain r²SCAN's. ε∞ and the Born charges are by perturbation theory, on a shifted 2×2×2 mesh. The spectrum is the DFT code's, of independent electrons on a 2×2×2 mesh, with the empty bands raised by HSE06's shift. Tauc's line is fitted where α is 100,000 to 400,000 per cm. The index is at 1550 nm, from that spectrum alone. The index leaves out the defects' absorption, below the Tauc gap or under 0.25 eV in r²SCAN. From that cut up to the foot of the range of Tauc's fit, or to 0.2 eV above the cut if that is higher, ε₂ is capped by a curve of Tauc's form, (1 − cut/E)², which is scaled to meet the spectrum there, so that ε₂ falls to zero with no step. That shape is a choice. The index's standard error holds the cut and the cap still. A nearly gapless cell's index can be a fifth from the others'. The gap between a cell's HSE06 levels is left out where its gap at Γ in r²SCAN+rVV10 is under 0.25 eV, as such a cell may have a lower state with spin. In plain r²SCAN the mean gap of the cells whose HSE06 gaps are given is 0.43 eV at Γ, but 0.21 eV on the spectrum's mesh, so a gap at Γ can overstate a cell's band gap.", "check_against_measurements": "None of these values has been checked against measurements.", "density_g_per_cm3": {"mean": 4.489, "standard_error": 0.021, "cells": 4}, "youngs_modulus_gpa": null, "refractive_index": {"mean": 2.86, "standard_error": 0.04, "cells": 4}, "tauc_gap_ev": {"mean": 1.204, "standard_error": 0.088, "cells": 4}, "mean_coordination": {"mean": 2.266, "standard_error": 0.011, "cells": 4}, "mean_bond_length_angstrom": {"mean": 2.421, "standard_error": 0.004, "cells": 4}, "formation_energy_ev_per_atom": {"mean": -0.054, "standard_error": 0.007, "cells": 4}, "reuss_lower_bound_on_youngs_modulus_gpa": null, "neighbours": {"Ga": {"Se": {"number": 3.944, "median_distance_angstrom": 2.423}, "Te": {"number": 0.056, "median_distance_angstrom": 2.697}}, "Se": {"Ga": {"number": 0.44, "median_distance_angstrom": 2.423}, "Se": {"number": 1.381, "median_distance_angstrom": 2.357}, "Te": {"number": 0.251, "median_distance_angstrom": 2.568}}, "Te": {"Ga": {"number": 0.05, "median_distance_angstrom": 2.697}, "Se": {"number": 2.025, "median_distance_angstrom": 2.568}, "Te": {"number": 0.2, "median_distance_angstrom": 2.816}}}, "spectrum": {"note": "Near and below the gap it includes the defect states that so fast a quench leaves. There one cell's transition can dominate, and so coarse a mesh can exaggerate it. Points that those lowest transitions dominate are left out.", "photon_energy_ev": [0.2, 1.2, 1.7, 2.2, 2.7, 3.2, 3.7, 4.2], "epsilon_2": [0.0, 1.106, 2.401, 4.983, 7.309, 8.489, 8.416, 7.893]}, "each_cells_hse06_gap_between_levels_at_gamma_ev": [null, 0.405, 0.868, null], "hse06_shift_of_the_spectrum_ev": 0.444, "each_cells_refractive_index": [2.759, 2.941, 2.903, 2.834], "notes_on_the_results": {"why_null": "Values of youngs_modulus_gpa and reuss_lower_bound_on_youngs_modulus_gpa that aren't known to be sound are left out.", "remarks": ["Cell 1 gave no response to a field. Its gap in r²SCAN is under 0.25 eV, at Γ or on a 2×2×2 mesh, which is too narrow for a response to a field.", "Cell 2 gave no response to a field. Its gap in r²SCAN is under 0.25 eV, at Γ or on a 2×2×2 mesh, which is too narrow for a response to a field.", "Cell 4 gave no response to a field. Its gap in r²SCAN is under 0.25 eV, at Γ or on a 2×2×2 mesh, which is too narrow for a response to a field.", "HSE06's highest filled and lowest empty levels at Γ may be a defect's.", "HSE06's shift is how much further apart it puts the six levels on each side of the gap, on average, than r²SCAN does.", "Tauc's line is fitted to the cells' mean r²SCAN spectrum of independent electrons, raised by HSE06's shift, where α is 100,000 to 400,000 cm⁻¹.", "The cells that have a spectrum have a mean density of 4.489 g/cm³.", "The index depends on the place and the shape of its cut. With a linear ramp from 0.2 eV below the cut to 0.2 eV above it, in place of the cap, it would be 2.914."]}, "run_times": ["melt and quench on a learned NEP in LAMMPS, and an anneal on PET-MAD-S 1.6, of which only 4 hot melts are used here, 6 runs (97 to 103 atoms): 671 to 1,353 s each on 4 vCPUs (AMD EPYC, Intel Xeon).", "r²SCAN+rVV10 dynamics in the DFT code, for one of a quench's four stages, 16 runs (97 to 103 atoms): 189 to 286 s each on one H100.", "r²SCAN+rVV10 relaxation, 4 runs (97 to 103 atoms): 140 to 218 s each on 8 vCPUs (AMD EPYC).", "r²SCAN optical spectrum and HSE06 levels in the DFT code, 4 runs (97 to 103 atoms): 176 to 478 s each on 16 vCPUs (AMD EPYC).", "r²SCAN+rVV10 elastic constants in the DFT code, with the ions' moves proposed by the learned potential PET-MAD-S 1.6, 4 runs (97 to 103 atoms): 183 to 372 s each on 16 vCPUs (AMD EPYC, Intel Xeon).", "r²SCAN response to a field in the DFT code (97 atoms): 37 s on one H100.", "r²SCAN+rVV10 force constants in the DFT code, along moves proposed by the learned potential PET-MAD-S 1.6 (97 atoms): 386 s on 16 vCPUs (Intel Xeon)."]}